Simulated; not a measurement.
{"formula": "Cs2Rb3ReO6", "space_group": "C2/m", "property": "orbital make-up of the electronic states", "method": {"name": "r²SCAN, with Löwdin's projections of the states", "program": "our DFT code", "known_error": "In our tests on 61 crystals, our DFT code and VASP agreed within 0.05 eV on a centre and 1 point on a share nine times in ten, but another choice of orbitals often changes a share by 10 to 60% of itself, and typically moves a centre by 0.1 eV, or by 0.3 for an early metal's d and 0.7 for a metal's p."}, "notes": ["Our DFT code projects the states on free atoms' orbitals, made orthogonal by Löwdin's method, and our own script averages over energy, so counts and shares are approximate.", "A shell's centre is the mean energy of the middle 80% of its filled states, over all its element's atoms, and its marks are the means around their 10% and 90% points. Its count includes its share of the bonds, so a formally empty shell has one too.", "What a shell has below the lowest energy that is counted, as in the 2s bands of N, O and F, is left out, so its count can be short.", "Energies are from the valence-band top, and states are counted down to −12 eV, or −17 for Cs 5p and Rb 4p. A shell may have gaps between its marks, so its centre is a mean and needn't be a level. Weight in a distant band can pull a mark far out, and the centre too.", "The shares of the highest filled and the lowest empty state are means over any states that are degenerate with them. Those within 0.3 eV can differ, since a flatter band nearby can outweigh that state.", "The rest of the states lies in shells that aren't named, such as most elements' outer s, or in no orbital, as between the atoms. Most metals' empty p shells aren't projected on, so their neighbours' counts and shares take in part of that weight.", "The empty d shell of Cs isn't projected on, so the other atoms' shares take in part of that weight.", "These states are calculated without spin–orbit coupling, which would split Cs 5p, Rb 4p and Re 5d.", "The remaining notes are on the crystal's structure and ground state.", "The gap in r²SCAN is typically 20 to 30% too narrow, by our tests."], "structure": {"cell": {"a": 6.651, "b": 11.599, "c": 6.648, "beta": 111.13}, "sites": [["Cs", "4g", 0, 0.3297, 0], ["Rb", "2a", 0, 0, 0], ["Rb", "4h", 0, 0.1666, 0.5], ["Re", "2d", 0, 0.5, 0.5], ["O", "4i", 0.3296, 0, 0.6767], ["O", "8j", 0.1802, 0.3846, 0.6776]], "relaxed_in": "r²SCAN", "starting_structure": "a calculated one from the Open Quantum Materials Database"}, "values": {"filled_shells": {"Cs 5p": {"electrons_per_atom": 5.9, "centre_eV": -7.92, "lower_mark_eV": -8.6, "upper_mark_eV": -7.1}, "Rb 4p": {"electrons_per_atom": 6.0, "centre_eV": -10.1, "lower_mark_eV": -10.8, "upper_mark_eV": -9.5}, "Re 5d": {"electrons_per_atom": 3.9, "centre_eV": -4.13, "lower_mark_eV": -4.6, "upper_mark_eV": -3.8}, "O 2p": {"electrons_per_atom": 5.1, "centre_eV": -1.6, "lower_mark_eV": -4.3, "upper_mark_eV": -0.2}}, "shares_within_0.3_eV_of_the_valence_band_top_percent": {"O 2p": 97, "the rest": 3}, "shares_within_0.3_eV_of_the_conduction_band_bottom_percent": {"Re 5d": 46, "O 2p": 31, "the rest": 23}, "shares_of_the_highest_filled_state_percent": {"O 2p": 97, "the rest": 3}, "shares_of_the_lowest_empty_state_percent": {"Re 5d": 42, "O 2p": 23, "the rest": 35}}, "ground_state": {"method": "r²SCAN", "program": "our DFT code", "energy_above_hull_meV_per_atom": 0, "magnetic_order": "none"}, "notes_on_the_results": {"notes": ["The highest energy at which Cs 5p holds most of the states is −7.42 eV, and the next band begins 2.75 eV above that. The highest energy at which Rb 4p holds most of the states is −9.52 eV, and the next band begins 0.80 eV above that."]}, "run_times": {"this_property": ["Our DFT code, r²SCAN single point with density of states (12 atoms, 100 k-points, 900-point k-mesh for the density of states): 31 s on 16 vCPUs (Intel Xeon)."]}}